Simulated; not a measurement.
{"formula": "FrNiFeF6", "space_group": "Imma", "property": "relaxed structure and formation energy", "method": {"name": "r²SCAN+U (U = 2.4 eV on Ni and 2.5 eV on Fe)", "program": "dft", "known_error": "On oxides and halides with a U in our tests, it missed measured formation enthalpies by 0.03 eV per atom and volumes by 1% on average."}, "notes": ["DFT took every step of the relaxation. No distortion of lower symmetry was looked for, except any that an order of spins or orbitals brings, so the crystal may be unstable against one.", "The values with spin–orbit coupling rest on a further run, with no atom moved and the spins started along c. All the others leave it out.", "The hull is built from a list of measured and predicted phases of these elements, in the same method. Most of those were relaxed by a learned potential and then loosely by DFT, which in a few left the potential's cell as it was.", "The energies of the metals with a U, and of O₂, F₂ and Cl₂, each have a shift that is fitted to measured formation enthalpies.", "In our tests on fluorides of Cr and Co, the method favoured the metal's higher valence by about 0.2 eV per metal atom, which bears on the energy above the hull.", "A label such as F1 counts that element's sites, in the structure's order.", "The formation energy is relative to bcc Fr (a calculated form, as the solid has never been made), Ni's fitted energy, Fe's fitted energy and F₂'s fitted energy.", "Our list of phases has no other structure of this formula, so none was compared.", "Nearly all the compounds of Fr from which the hull is built are copies of like elements' compounds, so a missing competing phase is likelier than usual.", "Francium has no stable isotope, so this crystal is radioactive.", "A non-collinear magnetic order, of which none was calculated, may be lower.", "In our tests on five chlorides and bromides, the gap in r²SCAN with a U was up to 1.5 eV too narrow. We have tested no fluoride, whose gap may be several eV too narrow.", "r²SCAN+U can choose the wrong magnetic order, or give one to a crystal that really has none."], "structure": {"cell": {"a": 7.321, "b": 7.411, "c": 10.414}, "sites": [["Fr", "4e", 0, 0.25, 0.618], ["Ni", "4c", 0.25, 0.25, 0.25], ["Fe", "4a", 0, 0, 0], ["F", "4e", 0, 0.25, 0.3208], ["F", "4e", 0, 0.25, 0.9343], ["F", "16j", 0.1878, 0.0552, 0.1224]], "relaxed_in": "r²SCAN+U (U = 2.4 eV on Ni and 2.5 eV on Fe)", "before_relaxation": {"source": "a guess, made by putting other elements into another crystal's structure, with its cell estimated from like compounds, by learned potentials and a fit to DFT's volumes", "space_group": "Imma", "cell": {"a": 7.322, "b": 7.441, "c": 10.428}, "sites": [["Fr", "4e", 0, 0.25, 0.6146], ["Ni", "4c", 0.25, 0.25, 0.25], ["Fe", "4a", 0, 0, 0], ["F", "4e", 0, 0.25, 0.3222], ["F", "4e", 0, 0.25, 0.9334], ["F", "16j", 0.1907, 0.0533, 0.1228]]}}, "values": {"formation_energy_eV_per_atom": -2.672, "energy_above_hull_meV_per_atom": 0, "band_gap_eV": 2.4, "gap_is_direct": true, "least_direct_gap_eV": 2.4, "density_g_per_cm3": 5.31, "volume_Å3_per_atom": 15.69, "magnetic_order": "ferrimagnetic", "kind_of_order_is_decided_in_this_method": true, "net_moment_μB_per_formula_unit": 3.0, "formation_energy_with_spin_orbit_eV_per_atom": -2.671, "band_gap_with_spin_orbit_eV": 2.38, "dimensions_of_bonding": 3, "is_polar": false, "nearest_neighbours_Å": {"Fe–F": 1.92, "Ni–F": 1.97, "Fr–F": 3.1}, "neighbours": {"Fr": "18 F at 3.10 to 3.78 Å", "Ni": "6 F (2 at 1.97 and 4 at 2.01 Å) [NiF₆ octahedron]", "Fe": "6 F (4 at 1.92 and 2 at 1.98 Å) [FeF₆ octahedron]", "F1": "2 Ni at 1.97 Å (136° apart) and 1 Fr at 3.10 Å", "F2": "2 Fe at 1.98 Å (139° apart) and 3 Fr (1 at 3.29 and 2 at 3.70 Å)", "F3": "1 Fe at 1.92 Å, 1 Ni at 2.01 Å (Fe–F–Ni 139°) and 1 Fr at 3.22 Å"}, "shortest_distances_of_other_pairs_Å": {"Ni–Ni": 3.66, "Ni–Fe": 3.68, "Fe–Fe": 3.71}, "lowest_mixture_of_other_formulas": [{"formula": "FrFeF4", "space_group": "P4/nmm", "share_of_atoms": 0.667, "formation_energy_eV_per_atom": -2.814, "structure_is_by_analogy": true}, {"formula": "NiF2", "space_group": "P4_2/mnm", "share_of_atoms": 0.333, "formation_energy_eV_per_atom": -2.309, "structure_is_from": "the Materials Project"}], "energy_above_that_mixture_meV_per_atom": -26}, "notes_on_the_results": {"notes": ["Through its 6 F, Ni shares corners with 2 Ni (Ni–F–Ni 136°) and 4 Fe. Through its 6 F, Fe shares corners with 4 Ni and 2 Fe (Fe–F–Fe 139°). That count leaves out Fr.", "The relaxed crystal is itself among the listed phases, one built by analogy with a form of CsNiFeF₆.", "Occupations of the d shells' natural orbitals, out of 1 for each spin, with U = 2.5 eV on Fe and 2.4 eV on Ni: Ni, majority 1.00 × 3, 0.99 × 2 and minority 1.00 × 3, 0.11, 0.09; Fe, majority 0.99 × 5 and minority 0.22, 0.18, 0.09, 0.08, 0.07.", "The band gap is direct, at the zone-boundary point k = (0, 0, 1). Both edges of the gap belong to the minority spin. Here k is in the reciprocal axes of the conventional cell."]}, "run_times": {"relaxation_and_ground_state": ["r²SCAN+U single point, 9 runs (18 atoms): from 58 s (45 k-points, spin-polarised, light settings) to 3.4 min (45 k-points, spin-polarised) on 4 vCPUs (Intel Xeon), summing to 14 min.", "r²SCAN+U single point, 10 runs (spin-polarised): from 27 s (18 atoms, 45 k-points, light settings) to 2.8 min (36 atoms, 72 k-points) on 16 vCPUs (Intel Xeon), summing to 9.4 min.", "r²SCAN+U relaxation, 3 runs (spin-polarised, 5 steps): from 89 s (18 atoms, 45 k-points) to 3.0 min (36 atoms, 18 k-points) on 16 vCPUs (Intel Xeon), summing to 6.0 min.", "r²SCAN+U single point with band energies, 2 runs (18 atoms, 144 k-points, spin-polarised): 48 s (bands at 54 k-points) and 65 s (bands at 10 k-points) on 16 vCPUs (Intel Xeon).", "r²SCAN+U single point with band energies (18 atoms, 3×3×3 k-mesh, bands at 13 k-points, spin-polarised): 73 s on 4 vCPUs (Intel Xeon).", "r²SCAN+U+SOC single point with band energies (18 atoms, 3×3×3 k-mesh, bands at 13 k-points): 74 s on 16 vCPUs (AMD EPYC).", "Together these used 6.0 vCPU-hours."]}}